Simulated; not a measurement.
{"material": "amorphous SiO₂/largely crystalline HfO₂ with an oxide layer of 50% Ag and 50% Sr, at 10.9×10¹⁴ cations/cm²", "family": "thinner and thicker dipole layers between amorphous silica and largely crystalline hafnia", "design": {"dopant": "Ag", "codopant": "Sr", "share": 50, "cations": 12}, "added_cations_1e14_per_cm2": {"Ag": 5.44, "Sr": 5.44}, "method": "Learned potentials made this structure. NEP89 quenched the two films, and PET-MAD relaxed them, and then, with every mass set to 25 u, melted the middle of the stack at 5000 K, held it at 3200 K for 4.5 ps, cooled it to 1400 K in 9 ps and then to 100 K, and relaxed it. r²SCAN at 500 eV (PAW, Γ point, dipole correction) then relaxed it for up to 12 steps, towards 0.12 eV/Å. Atoms tagged 0 stayed where the potentials put them, and those tagged 2 moved as one body. The undoped stacks' and crystalline oxides' values were calculated beforehand in the DFT code, with the same PAW files. A threshold shift is the vacuum step of a blank, which is the same stack with a layer of HfO₂, less this stack's. The blank's layer has as many cations as this one. What HSE06 adds to the blank is taken from a blank with eight. No cell was tested for whether bonds still join the silica to the hafnia.", "check_against_measurements": "At this dose the method failed its check. With La, Al and Y, mean shifts from the blank were 0.37 V off, where predicting no shift gives 0.29, though the three came out in the measured order. From the stack with no layer, which wasn't the check's zero, they were 0.20 V off. The measured values were interpolated or scaled from other doses, and the other elements and quantities are unchecked at this one. No measured shift was compared for Ag. Measured with Sr alone, in other stacks: the most negative of five caps of unknown dose (Kirsch et al., Applied Physics Letters, 2008), whose shifts were 0.25 to 0.6 V in size (Sivasubramani et al., VLSI Symposium 2007).", "limits": "There is no silicon channel, gate metal or fixed charge, and the layer was put at the interface by hand. The potentials have no explicit long-range electrostatics. PET-MAD's energies favour large dipoles more than r²SCAN's do, so it probably exaggerates differences between layers. The slab's free faces can set its gap. The melt's height is fixed by an assumed volume for each oxide, which the added thickness mostly repeats.", "note": "This is one small glass. Its step scatters from glass to glass by 0.6 to 1.2 V, depending on the layer, so only the mean of many is a prediction. A state's shares are as the DFT code divides it among the atoms, and another division would give other shares.", "zero_of_the_shifts": "The blank only adds HfO₂ to HfO₂, which should shift nothing, yet its vacuum step lies 0.41 ± 0.05 V from that of the stack with no layer, for an unknown cause. So the zero of these shifts is unsure by about that much, and those from the blank were mostly more negative than the measured ones.", "threshold_shift_of_all_cells_V": {"mean": -1.502, "standard_error": 0.084, "cells": 121, "mean_from_the_stack_with_no_layer": -1.075}, "r2SCAN": {"vacuum_step_hafnia_less_silica_eV": -0.986, "slab_gap_eV": 2.386, "highest_filled_state_shares": {"Si": 0.01, "O": 0.44, "Hf": 0.0, "Ag": 0.54, "Sr": 0.01}, "lowest_empty_state_shares": {"Si": 0.04, "O": 0.47, "Hf": 0.03, "Ag": 0.37, "Sr": 0.09}, "threshold_shift_V": -0.949, "largest_force_left_eV_per_angstrom": 0.076, "dopants": {"Ag": {"effective_coordination_number": 2.85, "oxygen_bond_angstrom": 2.274, "share_of_its_oxygens_on_Si": 0.93, "share_of_its_oxygens_on_Hf": 0.14}, "Sr": {"effective_coordination_number": 4.83, "oxygen_bond_angstrom": 2.525, "share_of_its_oxygens_on_Si": 0.63, "share_of_its_oxygens_on_Hf": 0.41}}, "Si_O_Si_bridges": 39, "oxygens_on_one_Si": 17, "O_O_bonds": 0}, "structure_from_the_learned_potentials": {"cell_angstrom": [10.5, 10.5, 30.0], "elements": "Si O Si Si Si O O Si O O Si O O O O O Si O Si O O O O Si O Si Si O O O O Si O O O Si Si Si O O O Si Si Si Si O Si O O O O O O Si O O Si O O O O O O O O O Si O O Si O O Hf Hf O O O O Hf O Hf O O O O O O O Hf O O O O Hf Hf O O O Hf Hf O O Hf Hf O O O Hf O O O O O O O Hf Hf O Hf O O O O O O O O Hf O Hf O Hf Hf O O Hf O Hf O Hf O Hf Hf O Ag Sr Ag O O Sr O O Ag Sr Sr Sr O O O Sr Ag O Ag O Ag", "tags": "000101000001100001110101011000110100001110110110101011000011010011101011212221211122111211212222122122212211221122212211112211121211211221221111111111111111111111111", "positions_angstrom": [[4.517, 4.554, 6.164], [3.075, 4.313, 6.858], [4.161, 9.939, 6.182], [8.857, 4.395, 11.511], [8.043, 7.101, 6.247], [4.347, 0.686, 10.162], [4.951, 3.144, 5.508], [3.866, 0.668, 8.662], [1.1, 3.578, 8.525], [8.564, 9.489, 8.613], [5.426, 1.963, 6.525], [10.035, 10.496, 10.686], [9.038, 10.429, 13.146], [9.339, 2.092, 8.253], [1.422, 2.11, 6.417], [8.844, 5.83, 5.651], [1.598, 0.598, 6.998], [3.877, 8.08, 10.475], [0.697, 2.261, 15.452], [7.324, 0.421, 10.518], [9.036, 8.365, 6.309], [5.708, 6.975, 11.961], [6.899, 2.22, 7.091], [9.673, 6.757, 14.61], [2.257, 0.732, 8.476], [4.68, 6.717, 10.767], [8.545, 9.938, 10.207], [7.51, 6.721, 7.745], [4.508, 1.939, 7.879], [8.569, 0.456, 6.356], [2.332, 5.031, 16.366], [9.351, 7.335, 11.486], [5.689, 4.797, 7.271], [3.03, 5.174, 13.726], [2.621, 10.382, 5.962], [6.006, 6.187, 8.044], [9.541, 4.578, 6.366], [8.461, 1.982, 6.872], [3.484, 5.657, 11.201], [5.559, 5.981, 9.562], [8.305, 8.499, 10.985], [9.264, 9.726, 7.146], [3.369, 4.414, 12.237], [1.868, 5.083, 14.868], [1.624, 3.633, 6.972], [0.397, 1.731, 12.553], [10.398, 0.142, 12.314], [5.227, 0.574, 5.71], [6.148, 5.148, 15.413], [0.638, 4.596, 6.107], [1.919, 3.756, 11.871], [5.017, 7.252, 7.323], [0.348, 7.485, 10.983], [7.631, 5.011, 16.053], [9.304, 4.631, 8.0], [4.519, 5.859, 5.174], [5.155, 7.275, 5.696], [0.322, 10.137, 7.19], [9.92, 4.274, 12.75], [7.505, 3.607, 11.822], [6.736, 7.377, 5.312], [0.772, 6.231, 14.514], [4.384, 8.617, 5.275], [4.37, 9.854, 7.821], [9.302, 7.269, 13.132], [8.666, 5.903, 11.029], [0.669, 3.267, 12.707], [8.979, 3.137, 5.85], [1.152, 3.514, 14.394], [10.008, 3.449, 8.885], [4.582, 3.425, 12.193], [9.698, 1.752, 15.199], [3.664, 2.951, 23.306], [0.278, 9.253, 19.361], [8.907, 1.54, 22.821], [3.666, 1.578, 24.781], [1.917, 4.069, 23.004], [5.116, 1.151, 19.893], [0.165, 2.954, 23.302], [7.283, 2.975, 21.16], [5.945, 9.938, 20.741], [2.043, 2.629, 19.074], [5.413, 1.54, 22.82], [3.662, 6.838, 24.752], [10.351, 0.204, 17.802], [9.53, 5.393, 19.582], [4.321, 8.764, 13.731], [1.919, 9.325, 22.992], [5.333, 3.112, 20.571], [1.846, 1.135, 15.534], [7.165, 4.399, 24.825], [0.007, 8.062, 21.088], [3.661, 4.396, 24.826], [0.168, 8.208, 23.272], [5.413, 5.547, 24.39], [8.913, 4.066, 23.01], [7.536, 5.875, 17.455], [3.67, 9.634, 24.81], [8.917, 0.284, 24.398], [9.031, 1.627, 17.145], [5.412, 4.066, 23.014], [0.167, 4.399, 24.819], [7.167, 8.205, 23.277], [2.274, 1.27, 17.623], [0.164, 6.838, 24.744], [5.41, 6.794, 22.798], [3.522, 2.601, 21.288], [8.838, 7.024, 20.563], [5.422, 9.323, 22.995], [1.917, 6.798, 22.794], [0.636, 2.79, 16.976], [4.01, 2.218, 17.244], [7.162, 1.58, 24.782], [0.169, 9.636, 24.81], [0.166, 1.58, 24.772], [8.988, 1.639, 20.764], [3.669, 8.206, 23.274], [7.162, 6.839, 24.753], [5.426, 0.947, 17.918], [2.258, 0.017, 19.404], [7.06, 5.736, 20.16], [8.965, 2.583, 18.952], [8.909, 6.795, 22.795], [7.171, 9.635, 24.816], [6.091, 3.287, 18.686], [4.171, 8.489, 20.844], [7.261, 0.685, 17.079], [1.916, 5.547, 24.383], [8.087, 3.593, 16.762], [7.162, 2.952, 23.307], [0.205, 2.816, 21.2], [5.298, 6.631, 20.511], [8.914, 5.546, 24.385], [0.05, 0.329, 20.653], [6.986, 8.104, 21.132], [5.42, 0.284, 24.399], [1.92, 1.542, 22.819], [7.894, 4.369, 18.852], [8.917, 9.324, 22.993], [1.92, 0.284, 24.396], [5.749, 9.478, 18.81], [1.782, 1.596, 20.742], [3.547, 8.744, 18.831], [7.693, 0.183, 20.544], [3.13, 10.164, 14.622], [1.14, 4.784, 18.634], [5.29, 7.145, 14.607], [8.782, 5.447, 15.011], [9.044, 8.26, 19.005], [5.592, 9.453, 11.692], [1.122, 9.746, 12.808], [9.712, 3.521, 10.422], [8.013, 1.759, 12.856], [7.569, 8.438, 17.191], [4.586, 4.75, 17.312], [5.895, 2.519, 10.314], [4.58, 7.013, 18.635], [1.723, 8.012, 18.665], [4.441, 4.896, 20.316], [2.264, 7.705, 12.557], [6.215, 5.065, 13.044], [3.785, 10.208, 17.382], [1.652, 8.942, 9.792], [9.425, 7.856, 15.734], [10.315, 9.751, 15.021]]}, "structure_after_r2SCAN": {"cell_angstrom": [10.5, 10.5, 30.0], "elements": "Si O Si Si Si O O Si O O Si O O O O O Si O Si O O O O Si O Si Si O O O O Si O O O Si Si Si O O O Si Si Si Si O Si O O O O O O Si O O Si O O O O O O O O O Si O O Si O O Hf Hf O O O O Hf O Hf O O O O O O O Hf O O O O Hf Hf O O O Hf Hf O O Hf Hf O O O Hf O O O O O O O Hf Hf O Hf O O O O O O O O Hf O Hf O Hf Hf O O Hf O Hf O Hf O Hf Hf O Ag Sr Ag O O Sr O O Ag Sr Sr Sr O O O Sr Ag O Ag O Ag", "tags": "000101000001100001110101011000110100001110110110101011000011010011101011212221211122111211212222122122212211221122212211112211121211211221221111111111111111111111111", "positions_angstrom": [[4.517, 4.554, 6.164], [3.075, 4.313, 6.858], [4.161, 9.939, 6.182], [8.906, 4.428, 11.541], [8.043, 7.101, 6.247], [4.328, 0.703, 10.168], [4.951, 3.144, 5.508], [3.866, 0.668, 8.662], [1.1, 3.578, 8.525], [8.564, 9.489, 8.613], [5.426, 1.963, 6.525], [9.993, 10.591, 10.69], [9.053, 10.511, 13.188], [9.339, 2.092, 8.253], [1.422, 2.11, 6.417], [8.844, 5.83, 5.651], [1.598, 0.598, 6.998], [3.892, 8.085, 10.494], [0.769, 2.381, 15.576], [7.287, 0.419, 10.512], [9.036, 8.365, 6.309], [5.765, 7.04, 11.97], [6.899, 2.22, 7.091], [9.747, 6.883, 14.629], [2.257, 0.732, 8.476], [4.725, 6.741, 10.795], [8.533, 9.966, 10.206], [7.51, 6.721, 7.745], [4.508, 1.939, 7.879], [8.569, 0.456, 6.356], [2.411, 5.174, 16.421], [9.401, 7.378, 11.484], [5.689, 4.797, 7.271], [3.084, 5.236, 13.78], [2.621, 10.382, 5.962], [6.006, 6.187, 8.044], [9.541, 4.578, 6.366], [8.461, 1.982, 6.872], [3.565, 5.66, 11.262], [5.576, 6.0, 9.571], [8.349, 8.534, 11.002], [9.264, 9.726, 7.146], [3.44, 4.441, 12.321], [1.93, 5.173, 14.925], [1.624, 3.633, 6.972], [0.412, 1.796, 12.588], [10.389, 0.221, 12.309], [5.227, 0.574, 5.71], [6.191, 5.286, 15.506], [0.638, 4.596, 6.107], [1.994, 3.773, 11.954], [5.017, 7.252, 7.323], [0.384, 7.513, 10.931], [7.687, 5.217, 16.125], [9.304, 4.631, 8.0], [4.519, 5.859, 5.174], [5.155, 7.275, 5.696], [0.322, 10.137, 7.19], [9.989, 4.335, 12.765], [7.547, 3.66, 11.877], [6.736, 7.377, 5.312], [0.829, 6.308, 14.558], [4.384, 8.617, 5.275], [4.37, 9.854, 7.821], [9.419, 7.365, 13.134], [8.705, 5.94, 11.076], [0.726, 3.317, 12.783], [8.979, 3.137, 5.85], [1.194, 3.604, 14.472], [10.008, 3.449, 8.885], [4.651, 3.445, 12.324], [9.783, 1.84, 15.336], [3.76, 3.264, 23.47], [0.358, 9.552, 19.531], [9.003, 1.853, 22.985], [3.762, 1.892, 24.944], [2.013, 4.382, 23.168], [5.211, 1.433, 20.056], [0.261, 3.267, 23.465], [7.378, 3.287, 21.333], [6.058, 10.226, 20.89], [2.105, 2.93, 19.204], [5.509, 1.853, 22.984], [3.758, 7.151, 24.915], [10.345, 0.425, 17.974], [9.613, 5.682, 19.698], [4.219, 8.768, 13.775], [2.015, 9.638, 23.156], [5.438, 3.395, 20.73], [1.958, 1.3, 15.691], [7.261, 4.712, 24.988], [0.086, 8.372, 21.25], [3.757, 4.709, 24.99], [0.264, 8.522, 23.436], [5.509, 5.86, 24.554], [9.009, 4.379, 23.173], [7.606, 6.138, 17.494], [3.766, 9.948, 24.974], [9.014, 0.597, 24.562], [9.105, 1.872, 17.299], [5.508, 4.38, 23.178], [0.263, 4.712, 24.983], [7.263, 8.518, 23.44], [2.406, 1.556, 17.77], [0.26, 7.152, 24.908], [5.506, 7.107, 22.962], [3.614, 2.912, 21.441], [8.93, 7.306, 20.714], [5.518, 9.636, 23.159], [2.013, 7.111, 22.958], [0.711, 2.985, 17.072], [4.12, 2.509, 17.415], [7.258, 1.894, 24.946], [0.265, 9.949, 24.974], [0.263, 1.893, 24.935], [9.087, 1.961, 20.922], [3.765, 8.519, 23.438], [7.258, 7.152, 24.917], [5.534, 1.224, 18.083], [2.349, 0.324, 19.56], [7.157, 6.073, 20.224], [9.049, 2.878, 19.09], [9.005, 7.108, 22.959], [7.267, 9.948, 24.979], [6.191, 3.574, 18.845], [4.267, 8.794, 21.003], [7.346, 0.94, 17.23], [2.012, 5.86, 24.547], [8.19, 3.84, 16.875], [7.258, 3.265, 23.471], [0.298, 3.135, 21.366], [5.4, 6.936, 20.659], [9.01, 5.859, 24.549], [0.143, 0.656, 20.799], [7.092, 8.394, 21.295], [5.516, 0.597, 24.563], [2.017, 1.855, 22.983], [7.988, 4.677, 18.945], [9.013, 9.637, 23.157], [2.016, 0.598, 24.56], [5.87, 9.76, 18.971], [1.874, 1.923, 20.889], [3.631, 9.039, 18.999], [7.797, 0.494, 20.708], [3.088, 10.205, 14.731], [1.184, 5.067, 18.684], [5.245, 7.183, 14.665], [8.807, 5.61, 15.032], [9.143, 8.519, 19.154], [5.533, 9.501, 11.734], [1.115, 9.801, 12.748], [9.706, 3.547, 10.421], [8.008, 1.823, 12.938], [7.76, 8.731, 17.286], [4.666, 5.03, 17.447], [5.906, 2.518, 10.392], [4.644, 7.299, 18.794], [1.808, 8.321, 18.812], [4.573, 5.197, 20.507], [2.249, 7.731, 12.569], [6.28, 5.16, 13.095], [3.899, 10.496, 17.547], [1.695, 8.987, 9.801], [9.539, 8.001, 15.745], [10.479, 9.878, 15.022]]}, "run_times": ["melt and quench of 2 cells with the learned potential PET-MAD, 64 runs (165 atoms): 2,866 to 7,043 s each on 4 vCPUs (AMD EPYC, Intel Xeon).", "r²SCAN relaxation, 124 runs (165 atoms): 115 to 1,288 s each on 16 vCPUs (AMD EPYC, Intel Xeon).", "HSE06 single point, 4 runs (165 atoms): 513 to 999 s each on 16 vCPUs (AMD EPYC, Intel Xeon)."]}